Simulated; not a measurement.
{"formula": "Mn5CrO12", "space_group": "C2/m", "property": "Bader charges", "method": {"name": "r²SCAN+U+rVV10 (U = 1.7 eV on Mn and 1 eV on Cr), with Bader's analysis of the density", "program": "our DFT code", "known_error": "In our tests on over 100 crystals, our DFT code's and VASP's mean charges of an element differed by 0.01 e in the median, and by about 0.3 e at most, in perchlorates, where our DFT code's match a calculation with all the electrons."}, "notes": ["A Bader charge is not an oxidation state: in a salt it's usually smaller, and in an alloy it also counts how the atoms share the space.", "Our own script averages the atoms' charges, and gives any maximum of the density on a bond between two like atoms of a non-metal or metalloid to those atoms.", "The remaining notes are on the crystal's structure and ground state.", "In our tests on oxides, the gap in r²SCAN with a U missed measured ones by 0.5 eV on average, and was about as often too wide as too narrow.", "r²SCAN+U+rVV10 can choose the wrong magnetic order, or give one to a crystal that really has none."], "structure": {"cell": {"a": 4.967, "b": 8.604, "c": 8.951, "beta": 100.66}, "sites": [["Mn", "2a", 0, 0, 0], ["Mn", "4g", 0, 0.3333, 0], ["Mn", "4h", 0, 0.1667, 0.5], ["Cr", "2d", 0, 0.5, 0.5], ["O", "4i", 0.1293, 0, 0.3927], ["O", "4i", 0.2977, 0, 0.8927], ["O", "8j", 0.2025, 0.1666, 0.1073], ["O", "8j", 0.1317, 0.3325, 0.3927]], "relaxed_in": "r²SCAN+U+rVV10 (U = 1.7 eV on Mn and 1 eV on Cr)", "starting_structure": "a calculated one from the Alexandria database"}, "values": {"mean_charges_e": {"Mn": 1.99, "Cr": 2.07, "O": -1.0}, "mean_basin_volumes_Å3": {"Mn": 6.8, "Cr": 6.8, "O": 12.3}}, "ground_state": {"method": "r²SCAN+U+rVV10", "program": "our DFT code", "energy_above_hull_meV_per_atom": 104, "magnetic_order": "ferromagnetic"}, "run_times": {"this_property": ["Our DFT code, r²SCAN+U+rVV10 single point with Bader charges (18 atoms, 256 k-points, spin-polarised): 52 s on 16 vCPUs (AMD EPYC)."]}}